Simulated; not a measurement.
{"material": "amorphous SiO₂/largely crystalline HfO₂ with an oxide layer of 75% Lu and 25% Sr", "family": "dipole layers between amorphous silica and largely crystalline hafnia", "design": {"dopant": "Lu", "codopant": "Sr", "share": 25}, "added_cations_1e14_per_cm2": {"Lu": 5.44, "Sr": 1.81}, "method": "Learned potentials made this structure. NEP89 quenched the two films, and PET-MAD relaxed them, and then, with every mass set to 25 u, melted the middle of the stack at 5000 K, held it at 3200 K for 4.5 ps, cooled it to 1400 K in 9 ps and then to 100 K, and relaxed it. r²SCAN at 500 eV (PAW, Γ point, dipole correction) then relaxed it for up to 12 steps, towards 0.12 eV/Å. Atoms tagged 0 stayed where the potentials put them, and those tagged 2 moved as one body. The undoped stacks' and crystalline oxides' values were calculated beforehand in the DFT code, with the same PAW files. A threshold shift is the vacuum step of a blank, which is the same stack with a layer of HfO₂, less this stack's.", "check_against_measurements": "This method missed its check: for six elements, differences between mean shifts were 0.32 V off, where 0.25 was allowed and predicting no change gives 0.44. That supports a large change's direction, and not its size. The other quantities are unchecked. No measured shift was compared for Lu. Measured with Sr alone, in other stacks: the most negative of five caps of unknown dose (Kirsch et al., Applied Physics Letters, 2008), whose shifts were 0.25 to 0.6 V in size (Sivasubramani et al., VLSI Symposium 2007).", "limits": "There is no silicon channel, gate metal or fixed charge, and the layer was put at the interface by hand. The potentials have no explicit long-range electrostatics. PET-MAD's energies favour large dipoles more than r²SCAN's do, so it probably exaggerates differences between layers. The slab's free faces can set its gap. The melt's height is fixed by an assumed volume for each oxide, which the added thickness mostly repeats.", "note": "This is one small glass. Its step scatters from glass to glass by 0.6 to 1.2 V, depending on the layer, so only the mean of many is a prediction. A state's shares are as the DFT code divides it among the atoms, and another division would give other shares.", "zero_of_the_shifts": "The blank only adds HfO₂ to HfO₂, which should shift nothing, yet its vacuum step lies 0.26 ± 0.05 V from that of the stack with no layer, for an unknown cause. So the zero of these shifts is unsure by about that much, and those from the blank were mostly more negative than the measured ones.", "threshold_shift_of_all_cells_V": {"mean": -0.418, "standard_error": 0.079, "cells": 126, "mean_from_the_stack_with_no_layer": -0.154}, "r2SCAN": {"vacuum_step_hafnia_less_silica_eV": -0.819, "slab_gap_eV": 4.28, "highest_filled_state_shares": {"O": 0.93, "Si": 0.01, "Hf": 0.04, "Lu": 0.03, "Sr": 0.0}, "lowest_empty_state_shares": {"O": 0.4, "Si": 0.0, "Hf": 0.59, "Lu": 0.01, "Sr": 0.0}, "threshold_shift_V": -0.547, "largest_force_left_eV_per_angstrom": 0.111, "dopants": {"Lu": {"effective_coordination_number": 5.4, "oxygen_bond_angstrom": 2.239, "share_of_its_oxygens_on_Si": 0.62, "share_of_its_oxygens_on_Hf": 0.46}, "Sr": {"effective_coordination_number": 5.82, "oxygen_bond_angstrom": 2.55, "share_of_its_oxygens_on_Si": 0.67, "share_of_its_oxygens_on_Hf": 0.42}}, "Si_O_Si_bridges": 40, "oxygens_on_one_Si": 16, "O_O_bonds": 0}, "structure_from_the_learned_potentials": {"cell_angstrom": [10.5, 10.5, 29.0], "elements": "O O O O O Si Si O Si Si Si Si O O O O O O Si O O O Si O Si Si O Si Si O O O O O O Si O O O O Si O O O O Si Si Si O O O Si Si Si O O O O O O O Si O O O Si O O Si Si O O Hf O O O Hf Hf O O O O Hf O O Hf O O Hf O Hf O O O Hf O O O O O Hf Hf O O O O O O O Hf O O O O O O O Hf Hf Hf Hf O O O O O Hf O O Hf Hf O O Hf Hf O O Hf Hf O Hf Hf O O Lu O O Lu Lu O O Lu Sr Sr O Lu Lu O O O O O O", "tags": "0001110111010010110000111011001110100011000101001010110000100111100011111221121121211121112222111222211222222112111211222111222222121121121112211111111111111111111", "positions_angstrom": [[0.65, 7.372, 8.585], [7.923, 1.244, 8.814], [8.606, 9.774, 5.801], [8.653, 10.183, 14.697], [1.156, 1.276, 11.232], [8.15, 6.466, 9.84], [7.054, 9.508, 6.243], [6.905, 6.076, 10.785], [8.153, 2.795, 9.145], [6.145, 4.632, 10.658], [3.577, 5.791, 7.176], [3.395, 7.619, 14.898], [9.646, 9.429, 8.108], [1.666, 3.479, 5.249], [8.911, 7.868, 10.109], [0.365, 2.667, 7.347], [0.523, 3.864, 11.751], [2.948, 5.361, 11.552], [6.63, 6.561, 6.979], [2.725, 1.775, 6.87], [2.504, 6.864, 6.577], [7.392, 6.573, 8.423], [1.751, 2.791, 11.528], [2.495, 2.682, 12.938], [7.128, 4.627, 13.225], [6.426, 0.661, 8.551], [5.769, 0.462, 10.036], [9.544, 4.145, 11.181], [10.016, 9.482, 6.54], [9.395, 3.806, 5.476], [9.357, 2.819, 10.229], [9.327, 5.36, 10.092], [6.0, 9.312, 12.263], [0.58, 0.2, 6.357], [8.53, 4.45, 12.391], [1.262, 1.297, 7.36], [8.175, 3.65, 7.789], [7.003, 2.709, 5.55], [6.929, 3.452, 9.933], [4.806, 4.712, 9.832], [0.353, 3.848, 6.2], [1.536, 0.612, 8.789], [5.041, 6.431, 7.267], [7.364, 1.092, 12.176], [3.737, 4.37, 6.43], [3.064, 5.374, 13.226], [5.783, 1.675, 5.859], [3.136, 2.977, 5.865], [6.955, 5.968, 14.058], [4.432, 2.27, 5.132], [4.2, 9.042, 14.671], [7.929, 3.869, 6.202], [3.227, 4.75, 10.054], [1.601, 0.018, 10.269], [6.676, 9.743, 7.816], [6.801, 7.912, 6.074], [5.627, 1.62, 7.493], [6.175, 0.134, 5.417], [3.92, 6.442, 15.863], [0.434, 5.36, 6.817], [0.163, 8.031, 6.124], [10.172, 8.485, 9.297], [2.879, 9.745, 10.755], [5.927, 4.219, 12.169], [3.41, 7.062, 13.318], [0.928, 6.899, 7.03], [2.892, 5.455, 8.607], [7.207, 5.324, 6.092], [6.029, 0.415, 11.694], [10.055, 10.373, 15.539], [2.544, 3.272, 10.179], [1.741, 5.079, 14.129], [10.142, 2.754, 17.792], [1.516, 0.177, 21.855], [10.261, 8.282, 23.865], [6.815, 6.595, 20.214], [6.716, 7.78, 18.123], [3.264, 1.593, 22.339], [0.335, 9.456, 10.426], [10.238, 1.515, 20.236], [6.765, 0.223, 23.81], [8.198, 9.15, 18.659], [10.262, 6.842, 22.342], [1.081, 6.815, 18.017], [2.969, 2.095, 15.697], [6.558, 2.619, 18.223], [5.012, 7.956, 22.052], [0.01, 9.571, 19.611], [1.531, 0.486, 19.732], [3.241, 1.453, 20.294], [5.013, 9.43, 23.44], [8.524, 5.428, 21.856], [3.263, 0.224, 23.811], [8.51, 7.954, 22.054], [3.472, 2.783, 17.606], [1.459, 1.773, 18.09], [2.891, 9.863, 18.841], [6.759, 8.282, 23.868], [5.013, 2.708, 22.048], [6.764, 5.472, 23.811], [5.013, 4.179, 23.439], [1.479, 5.575, 19.547], [4.904, 1.218, 17.973], [10.266, 5.473, 23.815], [3.263, 5.474, 23.813], [3.264, 8.284, 23.866], [8.524, 0.176, 21.856], [1.515, 5.426, 21.856], [10.265, 0.222, 23.813], [8.577, 5.435, 19.735], [10.239, 4.284, 19.185], [8.514, 2.705, 22.053], [3.315, 6.248, 20.133], [8.584, 6.651, 18.12], [5.695, 6.004, 17.889], [1.512, 7.955, 22.055], [7.155, 4.074, 19.473], [10.038, 8.123, 18.342], [3.262, 6.844, 22.341], [6.761, 6.843, 22.342], [1.514, 9.429, 23.441], [6.565, 8.132, 16.22], [6.654, 1.119, 20.091], [2.446, 4.52, 18.039], [5.018, 0.18, 21.855], [10.265, 3.032, 23.863], [8.514, 9.428, 23.441], [6.762, 3.034, 23.864], [1.516, 2.705, 22.051], [1.516, 4.178, 23.44], [8.621, 0.261, 19.771], [3.266, 3.033, 23.865], [8.434, 1.662, 18.417], [5.144, 5.344, 19.687], [6.762, 1.595, 22.34], [10.27, 6.723, 20.213], [6.252, 0.954, 15.112], [8.517, 4.178, 23.44], [4.739, 0.097, 19.633], [5.114, 3.428, 16.564], [8.015, 2.019, 15.096], [10.265, 1.592, 22.339], [5.014, 5.429, 21.854], [4.739, 3.51, 19.126], [0.987, 2.673, 14.611], [9.802, 1.341, 16.258], [5.455, 8.876, 19.124], [4.622, 2.434, 14.219], [5.736, 5.344, 15.746], [9.524, 2.328, 13.834], [1.928, 7.859, 15.465], [1.737, 5.716, 16.247], [9.548, 0.411, 12.35], [2.536, 10.107, 16.414], [0.818, 0.19, 14.574], [3.929, 9.231, 12.448], [6.554, 9.436, 14.625], [4.256, 4.58, 13.994], [10.348, 9.264, 16.689], [6.794, 3.436, 14.294], [0.386, 3.885, 16.315], [4.663, 0.881, 12.519], [7.881, 3.242, 16.727]]}, "structure_after_r2SCAN": {"cell_angstrom": [10.5, 10.5, 29.0], "elements": "O O O O O Si Si O Si Si Si Si O O O O O O Si O O O Si O Si Si O Si Si O O O O O O Si O O O O Si O O O O Si Si Si O O O Si Si Si O O O O O O O Si O O O Si O O Si Si O O Hf O O O Hf Hf O O O O Hf O O Hf O O Hf O Hf O O O Hf O O O O O Hf Hf O O O O O O O Hf O O O O O O O Hf Hf Hf Hf O O O O O Hf O O Hf Hf O O Hf Hf O O Hf Hf O Hf Hf O O Lu O O Lu Lu O O Lu Sr Sr O Lu Lu O O O O O O", "tags": "0001110111010010110000111011001110100011000101001010110000100111100011111221121121211121112222111222211222222112111211222111222222121121121112211111111111111111111", "positions_angstrom": [[0.65, 7.372, 8.585], [7.923, 1.244, 8.814], [8.606, 9.774, 5.801], [8.723, 10.334, 14.653], [1.244, 1.298, 11.232], [8.188, 6.473, 9.819], [7.054, 9.508, 6.243], [6.963, 6.079, 10.784], [8.158, 2.793, 9.144], [6.18, 4.652, 10.631], [3.577, 5.791, 7.176], [3.385, 7.778, 14.792], [9.646, 9.429, 8.108], [1.666, 3.479, 5.249], [8.931, 7.876, 10.103], [0.365, 2.667, 7.347], [0.587, 3.884, 11.673], [2.983, 5.437, 11.498], [6.63, 6.561, 6.979], [2.725, 1.775, 6.87], [2.504, 6.864, 6.577], [7.392, 6.573, 8.423], [1.833, 2.821, 11.5], [2.582, 2.783, 12.905], [7.175, 4.741, 13.151], [6.426, 0.661, 8.551], [5.759, 0.492, 10.022], [9.595, 4.171, 11.134], [10.016, 9.482, 6.54], [9.395, 3.806, 5.476], [9.377, 2.831, 10.207], [9.372, 5.367, 10.024], [6.117, 9.419, 12.229], [0.58, 0.2, 6.357], [8.582, 4.522, 12.332], [1.262, 1.297, 7.36], [8.175, 3.65, 7.789], [7.003, 2.709, 5.55], [6.925, 3.446, 9.914], [4.857, 4.806, 9.792], [0.353, 3.848, 6.2], [1.536, 0.612, 8.789], [5.041, 6.431, 7.267], [7.42, 1.229, 12.095], [3.737, 4.37, 6.43], [3.109, 5.499, 13.159], [5.783, 1.675, 5.859], [3.136, 2.977, 5.865], [6.984, 6.119, 13.913], [4.432, 2.27, 5.132], [4.216, 9.187, 14.586], [7.929, 3.869, 6.202], [3.283, 4.779, 10.036], [1.63, 0.027, 10.266], [6.676, 9.743, 7.816], [6.801, 7.912, 6.074], [5.627, 1.62, 7.493], [6.175, 0.134, 5.417], [3.88, 6.62, 15.785], [0.434, 5.36, 6.817], [0.163, 8.031, 6.124], [10.191, 8.5, 9.303], [2.926, 9.754, 10.695], [5.961, 4.236, 12.14], [3.461, 7.182, 13.226], [0.928, 6.899, 7.03], [2.892, 5.455, 8.607], [7.207, 5.324, 6.092], [6.091, 0.519, 11.662], [10.126, 10.573, 15.479], [2.661, 3.277, 10.17], [1.774, 5.204, 14.029], [10.11, 2.991, 17.714], [1.505, 0.452, 21.704], [10.249, 8.557, 23.714], [6.806, 6.865, 20.06], [6.729, 8.008, 17.978], [3.252, 1.869, 22.188], [0.362, 9.474, 10.429], [10.212, 1.79, 20.057], [6.753, 0.499, 23.659], [8.206, 9.39, 18.486], [10.25, 7.117, 22.191], [1.09, 7.061, 17.881], [3.013, 2.296, 15.64], [6.555, 2.87, 18.104], [5.0, 8.232, 21.9], [-0.018, 9.822, 19.522], [1.513, 0.73, 19.587], [3.22, 1.725, 20.132], [5.001, 9.705, 23.289], [8.512, 5.703, 21.705], [3.251, 0.5, 23.66], [8.498, 8.229, 21.903], [3.472, 2.997, 17.549], [1.472, 2.019, 17.968], [2.88, 10.076, 18.752], [6.747, 8.558, 23.717], [5.001, 2.983, 21.897], [6.753, 5.748, 23.66], [5.002, 4.455, 23.288], [1.483, 5.833, 19.408], [4.896, 1.451, 17.872], [10.254, 5.748, 23.664], [3.252, 5.75, 23.662], [3.252, 8.559, 23.715], [8.512, 0.452, 21.705], [1.504, 5.702, 21.705], [10.254, 0.497, 23.662], [8.571, 5.684, 19.596], [10.241, 4.546, 19.074], [8.502, 2.98, 21.902], [3.308, 6.533, 19.993], [8.587, 6.886, 17.982], [5.696, 6.236, 17.756], [1.501, 8.23, 21.904], [7.171, 4.317, 19.343], [10.04, 8.356, 18.258], [3.25, 7.12, 22.19], [6.749, 7.119, 22.191], [1.502, 9.705, 23.29], [6.568, 8.265, 16.056], [6.643, 1.381, 19.963], [2.456, 4.767, 17.93], [5.006, 0.456, 21.704], [10.253, 3.308, 23.712], [8.502, 9.704, 23.29], [6.75, 3.309, 23.713], [1.504, 2.98, 21.9], [1.504, 4.454, 23.289], [8.601, 0.488, 19.628], [3.254, 3.308, 23.714], [8.398, 1.839, 18.252], [5.122, 5.612, 19.548], [6.751, 1.87, 22.189], [10.26, 6.999, 20.068], [6.316, 1.145, 15.083], [8.505, 4.454, 23.289], [4.729, 0.327, 19.514], [5.169, 3.633, 16.486], [8.082, 2.208, 15.072], [10.253, 1.867, 22.188], [5.003, 5.705, 21.703], [4.748, 3.767, 19.023], [1.04, 2.856, 14.56], [9.858, 1.531, 16.198], [5.463, 9.139, 18.934], [4.688, 2.586, 14.19], [5.746, 5.56, 15.633], [9.559, 2.479, 13.782], [1.893, 8.035, 15.267], [1.686, 5.919, 16.134], [9.6, 0.542, 12.337], [2.587, 10.288, 16.31], [0.874, 0.406, 14.501], [4.026, 9.304, 12.375], [6.615, 9.64, 14.526], [4.309, 4.745, 13.942], [10.47, 9.489, 16.626], [6.856, 3.603, 14.272], [0.399, 4.089, 16.226], [4.734, 0.965, 12.496], [7.997, 3.501, 16.657]]}, "run_times": ["melt and quench of 2 cells with the learned potential PET-MAD, 64 runs (163 atoms): 2,035 to 5,457 s each on 4 vCPUs (AMD EPYC, Intel Xeon).", "r²SCAN relaxation, 127 runs (163 atoms): 138 to 1,285 s each on 16 vCPUs (AMD EPYC, Intel Xeon).", "HSE06 single point, 4 runs (163 atoms): 678 to 1,212 s each on 16 vCPUs (Intel Xeon)."]}